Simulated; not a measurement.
{"formula": "Y3ScRh8", "space_group": "R3m", "property": "vacancy", "of": {"defect": "Sc vacancy", "charge": 0}, "method": {"name": "r²SCAN supercell, relaxed in a fixed cell", "program": "dft", "known_error": "In 25 pure metals the vacancy's energy was 0.3 eV from the measured one on average and up to 1.1 eV off; no alloy or metallic compound was checked, and of magnetic compounds only two oxides, whose O vacancies were 0.3 and 0.9 eV too high."}, "notes": ["It is in a supercell of 48 atoms that repeats every 10.5 Å.", "In the compound the chemical potential of Sc is at most its element's, and wherever it is lower, the vacancy costs less by as much."], "caution": "Some of these results are doubtful; see the notes after them.", "values": {"formation_energy_with_its_atom_put_in_its_element_eV": 2.62, "the_same_with_no_atom_moved_eV": 3.57, "element_as": "hcp Sc (space group P6_3/mmc, ferromagnetic in r²SCAN, unlike the real metal; the moments lower that metal by about 40 meV per Sc atom)", "change_of_net_moment_muB": 0.0}, "structure": {"cell": {"a": 5.267, "c": 25.818}, "sites": [["Y", "3a", 0, 0, 0], ["Y", "3a", 0, 0, 0.126], ["Y", "3a", 0, 0, 0.5036], ["Sc", "3a", 0, 0, 0.6277], ["Rh", "3a", 0, 0, 0.3139], ["Rh", "3a", 0, 0, 0.814], ["Rh", "9b", 0.1672, 0.8328, 0.3963], ["Rh", "9b", 0.1666, 0.8334, 0.8984]], "relaxed_in": "r²SCAN", "starting_structure": "a calculated one from the Alexandria database"}, "ground_state": {"method": "r²SCAN", "program": "dft", "energy_above_hull_meV_per_atom": 19, "magnetic_order": "none"}, "notes_on_the_results": {"notes": ["The energy with no atom moved is rough, since it adds the gain by relaxing as found on the relaxation's coarser k-points.", "Relaxing moves the nearest atoms: 12 Rh by 0.08 Å outwards; 4 Y by 0.37 to 0.50 Å inwards.", "The final run's finer k-points raised the vacancy's energy by 0.14 eV, which is included. A learned potential (PET-OMat) gave DFT its first guess, and found no other low minimum by pushing the atoms around this vacancy. From the undistorted crystal, DFT reached the same energy."]}, "run_times": {"this_property": ["The learned potential PET-OMat, relaxations of a supercell with a vacancy (47 atoms, 1 defect position): 26 s on 16 vCPUs (Intel Xeon).", "r²SCAN relaxation in a fixed cell, 3 runs (3×3×3 k-mesh): from 47 s (47 atoms, 4 steps) to 66 s (48 atoms, 4 steps) on 16 vCPUs (Intel Xeon), summing to 2.9 min.", "r²SCAN single point, 7 runs: from 23 s (12 atoms, 864 k-points) to 2.2 min (47 atoms, 6×6×6 k-mesh) on 16 vCPUs, summing to 6.1 min.", "r²SCAN single point (12 atoms, 108 k-points): 16 s on 4 vCPUs (Intel Xeon).", "Together these used 2.5 vCPU-hours.", "Its runs, timed or not, include those on the perfect crystal, but not any shared ones behind its element's energy."]}}